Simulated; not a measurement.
{"formula": "Ag2ZnSn", "space_group": "P4/mmm", "property": "band gap", "method": {"name": "HSE06, without phonons or spin–orbit coupling", "program": "dft", "known_error": "In our tests HSE06 closed several narrow gaps, of up to 0.3 eV, and an optical one of 0.75 eV. A zero can also be false where the real crystal has a lower symmetry."}, "notes": ["The remaining notes are on the crystal's structure and ground state.", "r²SCAN puts grey tin, the reference for Sn, about 0.1 eV per atom too far below white tin, the metal (against the real difference in Mehl et al., arXiv:2010.07168). So a metal's formation energy can be about 0.1 eV too high for each Sn atom, as our fit to measured intermetallics also finds, with a wide scatter. That changes its energy above the hull only where elemental Sn is a competing phase."], "values": {"band_gap_eV": 0.0, "band_gap_with_spin_orbit_eV": null}, "structure": {"cell": {"a": 4.157, "c": 4.272}, "sites": [["Ag", "2e", 0, 0.5, 0.5], ["Zn", "1a", 0, 0, 0], ["Sn", "1c", 0.5, 0.5, 0]], "relaxed_in": "r²SCAN", "starting_structure": "a calculated one from the Alexandria database"}, "ground_state": {"method": "r²SCAN", "program": "dft", "energy_above_hull_meV_per_atom": 124, "band_gap_eV": 0.0, "band_gap_with_spin_orbit_eV": 0.0, "magnetic_order": "none"}, "notes_on_the_results": {"notes": ["HSE06 with spin–orbit coupling wasn't run, since so plain a metal would have no gap with it either."]}, "run_times": {"this_property": ["HSE06 single point with band energies (4 atoms, 250 k-points, bands at 9 k-points): 10 s on 16 vCPUs (AMD EPYC)."]}}